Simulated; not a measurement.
{"title": "The residual resistivity of Re2Al (C11b) with vacancies on sites of Re, 6.2 for each 100 of all its sites, which is 9% of its Re sites", "composition, at.%": {"Al": 35.5, "Re": 64.5}, "the perfect crystal": "Re2Al (C11b), I4/mmm (139)", "series": ["The residual resistivity of Re2Al (C11b) with vacancies on sites of Re", "The residual resistivity of Re2Al (C11b) with defects, about 6 for each 100 of all the crystal's sites", "The residual resistivity of aluminides with vacancies on sites of the other element, about 6 for each 100 of all the crystal's sites"], "method": "The Kubo–Greenwood formula, summed by our own script on the levels and velocities of plane-wave PAW DFT in VASP 6.6.1, in r²SCAN, PBEsol and LDA, all on structures that PBEsol relaxed at 400 eV on 2×2×2 k-points. Each method has one self-consistent run on each cell, on 8 other inequivalent k-points, at 400 eV, with a Gaussian smearing of 0.1 eV and the PBE PAW datasets Al and Re. The runs have no spin, and no moments were tried. A periodic cell conducts perfectly by itself, so each one's conductivity, as a mean over directions, was summed with an added scattering rate η of 0.1 to 0.5 eV (a Lorentzian's half width), and fitted to 1/(ρ + aη) + cη. The result is the cells' mean ρ, and the extrapolation is our own. The atoms are at rest, so it leaves out phonons, as well as grain boundaries, surfaces, spin–orbit coupling and localisation beyond the cell.", "structures found by": "Three supercells of different shapes each had 70 Al and 140 Re sites. In each, 13 random Re atoms were taken out. Each cell was shaken and relaxed on the learned potential PET-MAD, and PBEsol then relaxed its atoms and its cell. The disorder is frozen in, and wasn't annealed. We didn't calculate whether the crystal would hold so much, or would hold it in this form, so a real film may instead have other defects, clusters or a second phase.", "our tests": "We compared about 680 of our results with about 3 defects for each 100 sites, in PBEsol, with the dilute limit by another method and program, which they needn't match exactly. In hosts with ample carriers, about 530 defects with no spin gave a median of 0.99 times that limit, with four fifths between 0.78 and 1.22 times, and all between 0.3 and 2.5. Another 70 weak scatterers, whose limit is under 5 µΩ·cm, gave 0.8 to 2.3 times, and 34 that were run with spin 0.2 to 1.9. In semimetals and other hosts with few carriers, 46 gave 0.1 to 3.3 times. That leaves out the cases that we call unresolved and ten whose guests lay in another place, and no larger amount was compared. The functionals share these errors, so their spread is no bound on them.", "lab check": "This method narrowly passed its lab check on crystals. r²SCAN (or PBEsol, for three with moments) was off by a factor of 1.32 on average, where our limit for passing is 1.35, against the measured residual resistivities of 21 crystals with 2 to 26% of vacancies or solutes. It gave 0.6 to 1.3 times the measured value, but 3.5 times for one nitride whose perfect crystal is unstable. It put in the right order all ten pairs that differ only in amount, and whose measured values differ by over 20%. None had interstitials or exchanged atoms, and none was of NiAl, TiN, Ru, Mo, Rh or Ir.", "results": {"r²SCAN": {"the residual resistivity, in µΩ·cm": 143, "the same from each cell alone, µΩ·cm": [124, 147, 159], "the same from η of 0.2 to 0.6 eV, µΩ·cm": 146, "the same for the perfect crystal, which should give zero, µΩ·cm": 0.4, "states at the Fermi level, per eV and atom": 0.48, "the perfect crystal's states there": 0.45}, "PBEsol": {"the residual resistivity, in µΩ·cm": 144, "the same from each cell alone, µΩ·cm": [129, 147, 156], "the same from η of 0.2 to 0.6 eV, µΩ·cm": 147, "the same for the perfect crystal, which should give zero, µΩ·cm": 0.4, "states at the Fermi level, per eV and atom": 0.51, "the perfect crystal's states there": 0.46}, "LDA": {"the residual resistivity, in µΩ·cm": 145, "the same from each cell alone, µΩ·cm": [132, 146, 156], "the same from η of 0.2 to 0.6 eV, µΩ·cm": 147, "the same for the perfect crystal, which should give zero, µΩ·cm": 0.4, "states at the Fermi level, per eV and atom": 0.51, "the perfect crystal's states there": 0.46}}, "the methods' range, as % of their mean": 1, "the resistivity over the number of defects for each 100 of all the sites, µΩ·cm": {"r²SCAN": 23, "PBEsol": 23, "LDA": 23}, "the relaxed cells, in PBEsol": {"density, g/cm³": 14.6, "the perfect crystal's density, g/cm³": 15.7, "swelling over the perfect crystal with as many sites, % by volume (unsure by 0.5 points or more)": -1.8, "the largest principal strain of any cell against the perfect crystal, at equal volumes, % (unsure by up to 2 points)": 2.2, "rms move of the atoms from their sites, Å": 0.1, "shortest and typical distance from an atom of the first element to the nearest of the second, Å": {"Al–Al": [2.7, 2.87], "Al–Re": [2.56, 2.62], "Re–Re": [2.45, 2.56]}}, "the first cell": {"vectors, Å": [[0.002, 8.926, -9.355], [14.883, 0.013, 0.01], [-0.017, -11.922, -9.375]], "atoms, Å": [["Al", 0.06, -9.05, -9.48], ["Al", 2.85, -8.96, -9.4], ["Al", 5.97, -8.88, -9.34], ["Al", 8.95, -8.91, -9.36], ["Al", 11.89, -8.89, -9.35], ["Al", 14.85, -5.91, -9.32], ["Al", 1.49, -4.51, -14.08], ["Al", 2.93, -5.94, -9.33], ["Al", 4.49, -4.51, -14.11], ["Al", 5.95, -5.94, -9.33], ["Al", 7.4, -4.51, -14.12], ["Al", 8.96, -5.91, -9.35], ["Al", 10.47, -4.42, -14.03], ["Al", 11.88, -5.92, -9.33], ["Al", 13.28, -4.42, -14.0], ["Al", -0.01, -3.0, -9.36], ["Al", 1.39, -1.45, -14.01], ["Al", 1.46, -4.44, -4.71], ["Al", 2.94, -2.96, -9.37], ["Al", 4.55, -1.49, -14.04], ["Al", 4.49, -4.32, -4.55], ["Al", 5.96, -2.97, -9.37], ["Al", 7.35, -1.38, -13.94], ["Al", 7.38, -4.36, -4.55], ["Al", 8.9, -2.97, -9.39], ["Al", 10.45, -1.56, -13.97], ["Al", 10.44, -4.35, -4.52], ["Al", 11.92, -2.99, -9.38], ["Al", 13.34, -1.47, -13.89], ["Al", 13.31, -4.44, -4.63], ["Al", 0.0, -0.04, -9.42], ["Al", 1.33, 1.5, -14.08], ["Al", 1.59, -1.55, -4.58], ["Al", 2.96, -0.01, -9.4], ["Al", 4.58, 1.39, -13.97], ["Al", 4.45, -1.58, -4.51], ["Al", 6.02, 0.05, -9.45], ["Al", 7.36, 1.43, -13.95], ["Al", 7.34, -1.54, -4.56], ["Al", 8.93, 0.1, -9.5], ["Al", 10.42, 1.46, -14.01], ["Al", 10.56, -1.46, -4.5], ["Al", 11.82, 0.05, -9.44], ["Al", 13.51, 1.49, -14.05], ["Al", 13.27, -1.43, -4.52], ["Al", 0.02, 2.99, -9.42], ["Al", 0.07, 0.02, -0.15], ["Al", 1.51, 1.49, -4.62], ["Al", 3.0, 2.93, -9.45], ["Al", 2.89, 0.05, -0.1], ["Al", 4.48, 1.47, -4.63], ["Al", 6.03, 2.88, -9.48], ["Al", 6.04, 8.83, -9.37], ["Al", 7.42, 1.48, -4.65], ["Al", 8.94, 2.86, -9.53], ["Al", 8.94, 8.88, -9.38], ["Al", 10.48, 1.37, -4.56], ["Al", 11.83, 2.85, -9.45], ["Al", 11.89, -11.84, -9.36], ["Al", 13.32, 1.42, -4.59], ["Al", 14.86, 5.95, -9.41], ["Al", 1.5, 4.43, -4.7], ["Al", 2.93, 5.94, -9.35], ["Al", 4.47, 4.46, -4.71], ["Al", 6.03, 5.98, -9.34], ["Al", 7.42, 4.48, -4.71], ["Al", 8.93, 6.02, -9.4], ["Al", 10.41, 4.51, -4.72], ["Al", 11.9, 5.9, -9.35], ["Al", 13.41, 4.44, -4.67], ["Re", 14.84, -0.02, -15.71], ["Re", 2.99, -0.02, -15.55], ["Re", 2.95, -0.03, -12.45], ["Re", 5.94, -0.02, -15.72], ["Re", 8.92, -0.01, -15.56], ["Re", 8.93, 0.06, -12.34], ["Re", 11.9, -0.03, -15.55], ["Re", 11.88, 0.03, -12.32], ["Re", 14.87, 3.01, -12.42], ["Re", 1.5, -4.48, -10.97], ["Re", 1.43, -4.49, -7.68], ["Re", 3.01, -5.95, -6.22], ["Re", 2.96, 2.97, -12.54], ["Re", 4.43, -4.48, -10.93], ["Re", 4.46, -4.47, -7.77], ["Re", 5.95, -5.93, -6.19], ["Re", 5.93, 3.01, -12.34], ["Re", 7.43, -4.5, -10.95], ["Re", 7.46, -4.45, -7.75], ["Re", 8.9, -5.92, -6.14], ["Re", 8.92, 2.85, -12.38], ["Re", 10.42, -4.44, -11.01], ["Re", 10.38, -4.43, -7.73], ["Re", 11.87, -5.93, -6.23], ["Re", 11.89, 2.89, -12.43], ["Re", 13.35, -4.45, -11.0], ["Re", 13.41, -4.47, -7.69], ["Re", 14.85, -2.91, -6.19], ["Re", 14.82, -2.97, -3.05], ["Re", 1.45, -1.49, -11.03], ["Re", 1.47, -1.47, -7.77], ["Re", 1.57, 4.5, -11.03], ["Re", 1.47, 4.43, -7.8], ["Re", 3.0, -2.95, -6.28], ["Re", 4.5, -1.48, -11.03], ["Re", 4.46, -1.46, -7.82], ["Re", 4.43, 4.62, -11.03], ["Re", 4.47, 4.42, -7.87], ["Re", 5.95, -2.95, -6.31], ["Re", 7.43, -1.47, -11.05], ["Re", 7.47, -1.46, -7.8], ["Re", 7.47, 4.51, -11.03], ["Re", 7.47, 4.4, -7.83], ["Re", 8.92, -2.94, -6.15], ["Re", 8.93, -2.89, -2.93], ["Re", 10.41, -1.55, -11.03], ["Re", 10.38, -1.49, -7.83], ["Re", 10.46, 4.48, -11.03], ["Re", 10.41, 4.42, -7.84], ["Re", 11.88, -2.92, -6.26], ["Re", 13.39, -1.5, -11.07], ["Re", 13.4, -1.47, -7.8], ["Re", 13.31, 4.48, -10.98], ["Re", 13.39, 4.44, -7.81], ["Re", 14.87, 0.01, -6.19], ["Re", 0.04, 0.0, -3.04], ["Re", 1.46, 1.46, -11.05], ["Re", 1.49, 1.46, -7.8], ["Re", 1.54, -1.57, -1.7], ["Re", 1.45, -4.46, -17.18], ["Re", 2.99, -0.01, -6.21], ["Re", 3.0, 0.04, -2.97], ["Re", 4.47, 1.46, -11.1], ["Re", 4.48, 1.46, -7.83], ["Re", 4.49, -1.59, -1.62], ["Re", 4.45, 7.45, -7.8], ["Re", 5.93, -0.04, -6.21], ["Re", 5.95, -0.03, -2.95], ["Re", 7.46, 1.45, -7.69], ["Re", 8.93, -0.06, -6.16], ["Re", 8.87, -0.03, -3.0], ["Re", 10.38, 1.47, -7.72], ["Re", 10.62, -1.43, -1.63], ["Re", 10.4, -4.47, -17.16], ["Re", 11.9, -0.02, -6.3], ["Re", 13.46, 1.45, -11.0], ["Re", 13.4, 1.48, -7.83], ["Re", 13.2, -1.48, -1.66], ["Re", 13.42, 7.45, -7.83], ["Re", 14.87, 2.94, -6.25], ["Re", 0.0, -8.97, -12.43], ["Re", 14.83, -3.0, -15.57], ["Re", 0.0, -3.02, -12.42], ["Re", 1.48, -1.53, -17.09], ["Re", 2.99, 2.95, -6.28], ["Re", 2.95, -8.96, -12.38], ["Re", 2.98, -2.99, -15.62], ["Re", 2.99, -3.0, -12.53], ["Re", 4.5, -10.39, -10.91], ["Re", 4.42, -1.5, -17.23], ["Re", 5.93, 2.97, -6.27], ["Re", 5.94, -8.91, -12.44], ["Re", 5.98, -3.0, -15.71], ["Re", 5.93, -3.05, -12.47], ["Re", 7.45, -10.39, -10.92], ["Re", 7.46, -1.5, -17.16], ["Re", 8.94, 2.97, -6.23], ["Re", 8.91, -8.92, -12.49], ["Re", 8.88, -2.99, -15.62], ["Re", 8.86, -3.02, -12.48], ["Re", 10.42, 1.48, -1.61], ["Re", 10.39, -1.47, -17.15], ["Re", 11.91, 2.96, -6.24], ["Re", 11.87, -8.89, -12.42], ["Re", 11.9, -2.97, -15.7], ["Re", 13.33, 1.46, -1.68], ["Re", 13.4, -1.5, -17.2], ["Re", 14.86, 5.96, -6.26], ["Re", 14.85, -5.96, -12.5], ["Re", 1.46, -7.39, -10.97], ["Re", 1.46, -7.42, -7.72], ["Re", 2.98, 5.93, -6.32], ["Re", 2.99, -5.97, -12.5], ["Re", 4.44, -7.43, -10.89], ["Re", 4.42, -7.44, -7.77], ["Re", 5.99, 5.95, -6.39], ["Re", 5.92, -5.98, -12.48], ["Re", 7.46, -7.42, -10.93], ["Re", 7.47, -7.39, -7.74], ["Re", 8.9, 5.99, -6.35], ["Re", 8.91, -5.95, -12.53], ["Re", 10.38, -7.42, -10.94], ["Re", 10.4, -7.43, -7.72], ["Re", 11.91, 5.95, -6.29], ["Re", 11.89, -5.99, -12.45], ["Re", 13.4, -7.43, -10.91], ["Re", 13.39, -7.41, -7.74]]}, "run_times": ["relaxations with the learned potential PET-MAD, and not DFT, 4 runs (197 to 210 atoms): 26 to 29 s each on 4 vCPUs (AMD EPYC).", "PBEsol relaxation, in VASP, 5 runs (197 to 210 atoms): 1,057 to 5,171 s each on 32 vCPUs (AMD EPYC, Intel Xeon).", "r²SCAN single point with optical matrix elements, in VASP, 6 runs (197 to 210 atoms): 2,362 to 5,795 s each on 32 vCPUs (AMD EPYC, Intel Xeon).", "PBEsol single point with optical matrix elements, in VASP, 6 runs (197 to 210 atoms): 2,442 to 4,836 s each on 32 vCPUs (AMD EPYC, Intel Xeon).", "LDA single point with optical matrix elements, in VASP, 6 runs (197 to 210 atoms): 2,550 to 3,943 s each on 32 vCPUs (AMD EPYC, Intel Xeon)."]}